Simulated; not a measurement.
{"formula": "ZrPt6Zn", "space_group": "P4/mmm", "property": "orbital make-up of the electronic states", "method": {"name": "r²SCAN, with Löwdin's projections of the states", "program": "our DFT code", "known_error": "In our tests on 61 crystals, our DFT code and VASP agreed within 0.05 eV on a centre and 1 point on a share nine times in ten, but another choice of orbitals often changes a share by 10 to 60% of itself, and typically moves a centre by 0.1 eV, or by 0.3 for an early metal's d and 0.7 for a metal's p."}, "notes": ["Our DFT code projects the states on free atoms' orbitals, made orthogonal by Löwdin's method, and our own script averages over energy, so counts and shares are approximate.", "A shell's centre is the mean energy of the middle 80% of its filled states, over all its element's atoms, and its marks are the means around their 10% and 90% points. Its count includes its share of the bonds, so a formally empty shell has one too.", "In our tests against measurement (in arXiv:1505.05245 and arXiv:2007.11150), r²SCAN put the d states of Zn and Cd 1.6 to 3.2 eV too high.", "Energies are from the Fermi level, and states are counted down to −12 eV, or −17 for Zr 4d and Zn 3d. A shell may have gaps between its marks, so its centre is a mean and needn't be a level. Weight in a distant band can pull a mark far out, and the centre too.", "Densities of states are of both spins, and are converged to about 5%, except beside narrow peaks and in dips. Those at the Fermi level are averaged over about 0.1 eV, so beside a steep edge they take in its tail.", "The rest of the states lies in shells that aren't named, such as most elements' outer s, or in no orbital, as between the atoms. Most metals' empty p shells aren't projected on, so their neighbours' counts and shares take in part of that weight.", "These states are calculated without spin–orbit coupling, which would split Pt 5d."], "values": {"filled_shells": {"Zr 4d": {"electrons_per_atom": 2.9, "centre_eV": -3.63, "lower_mark_eV": -6.2, "upper_mark_eV": -0.9}, "Pt 5d": {"electrons_per_atom": 9.0, "centre_eV": -3.43, "lower_mark_eV": -5.8, "upper_mark_eV": -1.1}, "Zn 3d": {"electrons_per_atom": 10.0, "centre_eV": -7.1, "lower_mark_eV": -7.4, "upper_mark_eV": -5.8}}, "states_at_the_fermi_level_per_eV_per_atom": 0.66, "mean_states_per_eV_per_atom_in_ranges_from_the_fermi_level": {"−1.5 to 0 eV": 0.82, "−0.3 to 0 eV": 0.74, "0 to 0.3 eV": 0.49, "0 to 1.5 eV": 0.21}, "shares_at_the_fermi_level_percent": {"Pt 5d": 88, "Zr 4d": 3, "the rest": 9}, "states_at_the_fermi_level_per_eV_per_atom_of_its_element": {"Zr 4d": 0.17, "Pt 5d": 0.77, "Zn 3d": 0.007}}, "structure": {"cell": {"a": 3.983, "c": 7.825}, "sites": [["Zr", "1a", 0, 0, 0], ["Pt", "1c", 0.5, 0.5, 0], ["Pt", "1d", 0.5, 0.5, 0.5], ["Pt", "4i", 0, 0.5, 0.2558], ["Zn", "1b", 0, 0, 0.5]], "relaxed_in": "r²SCAN", "starting_structure": "a calculated one from the Alexandria database"}, "ground_state": {"method": "r²SCAN", "program": "our DFT code", "energy_above_hull_meV_per_atom": 0, "magnetic_order": "none"}, "notes_on_the_results": {"notes": ["Within 1.5 eV of the Fermi level the density of states, per eV and atom and averaged over about 0.1 eV, is highest (1.31) at the lower end of that range. Within 1.5 eV of the Fermi level it is lowest (0.060) at +0.95 eV."]}, "run_times": {"this_property": ["Our DFT code, r²SCAN single point with density of states (8 atoms, 405 k-points, 2,601-point k-mesh for the density of states): 13 s on 16 vCPUs (AMD EPYC)."]}}